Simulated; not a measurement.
{"film": "amorphous TiSi₂O₆", "guest": "Re", "charge": "+2", "method": "Plane-wave PAW DFT in our DFT code, at Γ, in fixed periodic cells with one added atom of the guest. Many starts were proposed by a learned potential, and r²SCAN found every structure here, with a cutoff of 330 eV, coarse grids and a held total spin. Energies are single points at those structures, with a free spin and the program's search for lower electronic states, in r²SCAN, r²SCAN+rVV10 and PBEsol at 570 eV, and in HSE06 and DD-PBE0 at 510 eV. (The cutoffs are smooth, and the program's warnings quote their upper ends, 10% higher.) Another method may prefer another site, spin or path than r²SCAN's. DD-PBE0 is PBE0 with 1/ε∞ of exact exchange, here 0.37. A full shell with a wide gap was tested for a magnetic state only in r²SCAN. There is no spin–orbit coupling, and no thermal or zero-point term. A cell's highest filled and lowest empty Kohn–Sham levels are given where they lie at the guest, shifted for its images, which can put them outside the gap.", "cells": "The film is modelled by 5 periodic cells, with no surface, which were chosen from 8 for a low energy and a wide gap. They were quenched from the melt, with springs to keep hot anions from pairing: 3 by the learned potential NEP89, under 1 GPa, at a median of about 10 K/ps and 2 by the learned potential PET-MAD-S 1.6 at a median of about 300 K/ps. The learned potential PET-MAD-S 1.6 then annealed each briefly and kept whichever of 210 or more local disturbances lowered it, and r²SCAN+rVV10 relaxed it to zero stress. This record uses 2 of them.", "check_against_measurements": "This film and charge haven't been checked. In the method's main check, which it missed, singly charged ions' barriers in SiO₂ and As₂Se₃ were about a quarter too low. Six looser comparisons were from 56% too low to 31% too high, and four disputed or doubtful measurements were missed by factors of 2 to 9.", "known_errors": "Cells' barriers scatter by a median 21% of their mean. A missed chain leaves a barrier too high, and a missed site too low. Searched twice as hard from another seed, 11 barriers under 2.8 eV moved by a mean of 7% (37% at worst). Higher ones are usually too high: 11 moved by a mean of 12% (39% at worst), mostly downwards. The RPA, at r²SCAN's structures, differed from 113 full shells' barriers by a mean of 4%, and VASP's r²SCAN from 14 barriers by 1%. In cells four times as large, 9 barriers at charge +1 moved by a mean of 1.4%, and 3 other saddles weren't found again. Real films have rarer and deeper traps, and other defects, than a few small cells do.", "film_alone": {"atoms_in_a_cell": {"O": 72, "Si": 24, "Ti": 12}, "density_g_per_cm3": 2.47, "r²SCAN_permittivity_at_Γ_as_a_median_of_three_cells": {"static": 5.7, "optical": 2.7}, "gap_at_Γ_eV": {"r²SCAN": 3.78, "r²SCAN+rVV10": 3.78, "PBEsol": 3.38, "HSE06": 5.08, "DD-PBE0": 7.1}}, "definitions": "A cell's barrier is the highest top on the lowest chain of hops found that takes the guest from its lowest site to a site at least 10 Å away, and counts from the lowest site. The search, in r²SCAN, pulled the guest from the low sites in many directions, ran elastic bands between some of them, converged the saddles that mattered, and relaxed to both sides of each. The other methods were run only at the first site and r²SCAN's one or two highest tops, so they can miss their own highest. It's that atom's own barrier, with no field and no other defect. The charge is the whole cell's, and the barrier has no correction for its images. The film's strain energy is that of its atoms as they stand, with the guest taken away, over the untouched film. Its lasting change compares the last site with the first, each emptied and relaxed. Two of the film's atoms count as bonded up to 0.33 Å over their covalent radii's sum, unless both are Si, Ge, B or P and they share two or more N, O or C neighbours. A bond is listed as broken or made only if their distance also changes by over 0.5 Å, and a metal's contacts with metals, Si or Ge aren't listed.", "this_charge's_mean_energy_over_the_stablest_at_mid-gap_eV": {"r²SCAN": 0.0, "HSE06": 0.0}, "mean_barrier_eV": {"r²SCAN": 2.97, "r²SCAN+rVV10": 2.99, "PBEsol": 3.22, "HSE06": 2.97, "DD-PBE0": 3.09}, "methods_spread_percent_of_r²SCAN's": 8, "methods_agree_on_the_cells'_order": true, "rates": {"about": "log₁₀ of the rate a second of such a move, from each method's mean barrier, with an assumed prefactor of 10¹³ a second, no field, and the film and the charge unchanged. An error of 0.2 eV is 1.5 powers of ten at 400 °C.", "100 °C": {"r²SCAN": -27.1, "r²SCAN+rVV10": -27.4, "PBEsol": -30.5, "HSE06": -27.1, "DD-PBE0": -28.7, "r²SCAN's_slowest_and_fastest_cells": [-42.5, -11.8]}, "400 °C": {"r²SCAN": -9.2, "r²SCAN+rVV10": -9.4, "PBEsol": -11.1, "HSE06": -9.2, "DD-PBE0": -10.1, "r²SCAN's_slowest_and_fastest_cells": [-17.7, -0.8]}}, "by_cell": {"cell 1": {"search": "7 paths that a learned potential proposed, 1198 pulls (29 of them drawing together atoms of the film that had lost a bond) and 18 bands met 675 sites and 99 converged saddles, in 48,283 force calls, of which the last 14,511 gained little or nothing.", "barrier_eV": {"r²SCAN": 4.11, "r²SCAN+rVV10": 4.1, "PBEsol": 4.23, "HSE06": 4.19, "DD-PBE0": 4.34}, "r²SCAN": {"lowest_site": {"film's_bonds_changed": {"broken": {"Si–O": 1, "Ti–O": 2}, "made": {"Ti–O": 3}}, "neighbours_Å": "O 1.94, O 1.99, O 2.03, O 2.05, O 2.11, O 2.13, Ti 2.58", "guest's_Bader_charge_e": 1.89, "cell's_moment_μB": 1.0, "guest's_Hirshfeld_moment_μB": 0.85, "highest_filled_level": {"over_the_film's_valence_edge_eV": 1.09, "share_on_the_guest": 0.37}, "film's_strain_energy_eV": 4.51, "atoms_within_3.6_Å_of_the_guest_xyz": "O -1.92 -0.28 0.10; O 0.08 -0.71 1.85; O -0.07 0.48 -1.97; O 0.10 -1.97 -0.56; O -0.18 1.93 0.83; O 2.13 0.10 0.04; Ti 1.81 -1.80 0.29; Ti -0.17 2.32 -1.12; Ti -0.21 0.20 3.32; O -1.97 2.44 -1.22; Ti -3.16 0.11 1.24; Si 0.67 2.75 1.93; Ti -1.08 -2.97 -1.59; Si 3.35 0.77 -0.87"}, "highest_top": {"distance_from_the_lowest_site_Å": 5.5, "film's_bonds_changed_since_then": {"broken": {"Ti–O": 3}, "made": {"Si–O": 1, "Ti–O": 3}}, "neighbours_Å": "O 1.84, O 2.04, O 2.08, Ti 2.42, O 2.77", "guest's_Bader_charge_e": 1.47, "cell's_moment_μB": 1.0, "guest's_Hirshfeld_moment_μB": 0.96, "highest_filled_level": {"over_the_film's_valence_edge_eV": -0.13, "share_on_the_guest": 0.68}, "lowest_empty_level": {"over_the_film's_valence_edge_eV": 1.14, "share_on_the_guest": 0.57}, "film's_strain_energy_eV": 3.02, "atoms_within_3.6_Å_of_the_guest_xyz": "O -0.45 1.77 -0.19; O 1.79 -0.07 0.97; O -0.03 -1.65 1.27; Ti 1.32 1.86 0.82; O 1.03 -2.12 -1.44; Si 1.62 -1.54 1.70; O -2.15 -2.14 -0.11; O -2.82 -0.09 1.33; Si -1.17 -2.86 0.97; O 1.91 2.58 -0.92; Ti 0.12 2.88 -1.83; O 2.40 -2.55 0.76"}, "hops": [{"top_eV": 2.95, "neighbours_at_the_top_Å": "O 1.79, O 1.85, O 1.91, O 2.62", "next_site_eV": 1.13, "neighbours_there_Å": "O 2.01, O 2.01, O 2.02, O 2.13, O 2.17, O 2.30", "guest_moves_Å": 2.8, "film's_largest_move_Å": 1.4, "lesser_sites_passed": 5}, {"top_eV": 2.42, "neighbours_at_the_top_Å": "O 1.82, O 1.86, O 2.03, O 2.68", "next_site_eV": 0.79, "neighbours_there_Å": "O 1.98, O 2.07, O 2.09, O 2.12, O 2.12, O 2.16, Ti 2.53, Ti 2.54", "guest_moves_Å": 2.6, "film's_largest_move_Å": 0.8, "lesser_sites_passed": 4}, {"top_eV": 3.62, "neighbours_at_the_top_Å": "O 1.93, O 2.04, O 2.13, O 2.19, O 2.38", "next_site_eV": 2.61, "neighbours_there_Å": "O 1.98, O 2.08, O 2.10, O 2.14, O 2.20, O 2.39, Ti 2.49", "guest_moves_Å": 2.4, "film's_largest_move_Å": 1.3, "lesser_sites_passed": 1}, {"top_eV": 4.11, "neighbours_at_the_top_Å": "O 1.84, O 2.04, O 2.08, Ti 2.42, O 2.77", "next_site_eV": 2.42, "neighbours_there_Å": "O 1.95, O 2.10, O 2.10, O 2.11, O 2.14", "guest_moves_Å": 3.7, "film's_largest_move_Å": 1.4, "lesser_sites_passed": 4}, {"top_eV": 3.92, "neighbours_at_the_top_Å": "O 2.03, O 2.04, O 2.11, O 2.23, O 2.60", "next_site_eV": 3.36, "neighbours_there_Å": "O 1.96, O 2.09, O 2.10, O 2.16, O 2.17", "guest_moves_Å": 2.3, "film's_largest_move_Å": 1.0}, {"top_eV": 4.09, "neighbours_at_the_top_Å": "O 2.01, O 2.07, O 2.09, O 2.13, O 2.25", "next_site_eV": 2.18, "neighbours_there_Å": "O 1.96, O 2.09, O 2.09, O 2.12, O 2.28, O 2.29, Ti 2.44", "guest_moves_Å": 1.7, "film's_largest_move_Å": 1.6, "lesser_sites_passed": 2}], "film's_bonds_changed_at_the_end": {"broken": {"Ti–O": 4}, "made": {"Si–O": 1, "Ti–O": 5}}, "lasting_change_in_the_film_eV": -1.45}}, "cell 2": {"search": "9 paths that a learned potential proposed, 265 pulls and 29 bands met 189 sites and 34 converged saddles, in 12,958 force calls, of which the last 4,109 gained little or nothing.", "barrier_eV": {"r²SCAN": 1.84, "r²SCAN+rVV10": 1.87, "PBEsol": 2.21, "HSE06": 1.75, "DD-PBE0": 1.84}, "r²SCAN": {"lowest_site": {"film's_bonds_changed": {"broken": {"Ti–O": 2}, "made": {"Ti–O": 3}}, "neighbours_Å": "O 1.95, O 2.00, O 2.04, O 2.05, Ti 2.50", "guest's_Bader_charge_e": 1.62, "cell's_moment_μB": 3.0, "guest's_Hirshfeld_moment_μB": 2.45, "highest_filled_level": {"over_the_film's_valence_edge_eV": 0.71, "share_on_the_guest": 0.63}, "lowest_empty_level": {"over_the_film's_valence_edge_eV": 2.15, "share_on_the_guest": 0.35}, "film's_strain_energy_eV": 4.52, "atoms_within_3.6_Å_of_the_guest_xyz": "O 0.12 0.42 1.90; O -0.29 -0.57 -1.89; O -0.73 -1.74 0.77; O 1.68 0.78 -0.87; Ti 1.55 -1.08 -1.64; Ti -0.94 -0.94 2.69; Si 0.21 -3.05 0.33; O 1.30 -2.67 -0.85; O -0.21 2.14 -2.53; Si 3.06 1.42 -0.21; Ti -0.15 0.62 -3.37; O 2.60 2.10 1.13"}, "highest_top": {"distance_from_the_lowest_site_Å": 8.1, "film's_bonds_changed_since_then": {"broken": {"Ti–O": 3}, "made": {"Ti–O": 3}}, "neighbours_Å": "O 2.00, O 2.03, O 2.35, O 2.38, O 2.55", "guest's_Bader_charge_e": 1.39, "cell's_moment_μB": 3.0, "guest's_Hirshfeld_moment_μB": 2.67, "highest_filled_level": {"over_the_film's_valence_edge_eV": 0.87, "share_on_the_guest": 0.53}, "lowest_empty_level": {"over_the_film's_valence_edge_eV": 2.46, "share_on_the_guest": 0.52}, "film's_strain_energy_eV": 2.98, "atoms_within_3.6_Å_of_the_guest_xyz": "O 1.57 1.17 0.42; O 0.89 -1.72 0.61; O -0.43 2.25 -0.51; O -1.43 -1.25 1.43; O -1.07 -2.11 -0.95; Si -0.63 -2.44 0.58; Ti 2.39 -0.42 1.24; Si 1.23 2.38 -0.67; O 1.73 1.85 -2.08"}, "hops": [{"top_eV": 1.23, "neighbours_at_the_top_Å": "O 1.98, O 2.04, O 2.13, O 2.48", "next_site_eV": 0.45, "neighbours_there_Å": "O 2.04, O 2.06, O 2.12, O 2.15", "guest_moves_Å": 2.8, "film's_largest_move_Å": 2.4, "lesser_sites_passed": 3}, {"top_eV": 1.51, "neighbours_at_the_top_Å": "O 1.95, O 2.00, O 2.25, O 2.49, O 2.65", "next_site_eV": 0.54, "neighbours_there_Å": "O 1.97, O 2.02, O 2.11, O 2.23", "guest_moves_Å": 3.1, "film's_largest_move_Å": 1.1, "lesser_sites_passed": 4}, {"top_eV": 1.54, "neighbours_at_the_top_Å": "O 1.96, O 2.01, O 2.14, O 2.67", "next_site_eV": 0.9, "neighbours_there_Å": "O 2.01, O 2.06, O 2.08, O 2.38, O 2.39", "guest_moves_Å": 2.4, "film's_largest_move_Å": 0.9, "lesser_sites_passed": 3}, {"top_eV": 1.72, "neighbours_at_the_top_Å": "O 1.92, O 1.96", "next_site_eV": 1.2, "neighbours_there_Å": "O 1.95, O 2.00, O 2.10, O 2.35", "guest_moves_Å": 2.8, "film's_largest_move_Å": 1.1, "lesser_sites_passed": 5}, {"top_eV": 1.84, "neighbours_at_the_top_Å": "O 2.00, O 2.03, O 2.35, O 2.38, O 2.55", "next_site_eV": 0.17, "neighbours_there_Å": "O 1.99, O 2.05, O 2.15, O 2.18, O 2.73", "guest_moves_Å": 2.3, "film's_largest_move_Å": 0.7}, {"top_eV": 1.45, "neighbours_at_the_top_Å": "O 2.03, O 2.07, O 2.08, O 2.42", "next_site_eV": 0.79, "neighbours_there_Å": "O 2.04, O 2.12, O 2.13, O 2.13, O 2.59", "guest_moves_Å": 2.1, "film's_largest_move_Å": 0.8, "lesser_sites_passed": 5}], "film's_bonds_changed_at_the_end": {"broken": {"Ti–O": 4}, "made": {"Ti–O": 2}}, "lasting_change_in_the_film_eV": -1.33}}}, "doubts": ["Some of these results are doubtful; see the notes after them."], "notes_on_the_results": {"doubts": ["At the highest top in cell 1, the state in DD-PBE0 has a moment of about 3 μB, but the structure was found with 1."]}, "run_times": ["further relaxations at one charge, in r²SCAN at the searches' cutoff, in our DFT code, 2 runs (109 atoms): 267 to 300 s each on one H100.", "a stretch of the search for hops, in r²SCAN at the searches' cutoff, in our DFT code, 7 runs (109 atoms): 1,053 to 4,308 s each on one H100.", "searches for saddles and their ends with a learned potential, and not DFT, 4 runs (109 atoms): 499 to 658 s each on one shared H100.", "saddles from proposed paths, in r²SCAN at the searches' cutoff, in our DFT code, 2 runs (109 atoms): 458 to 638 s each on one H100.", "single points in r²SCAN, with the search for lower states, in our DFT code, 8 runs (108 to 109 atoms): 95 to 1,179 s each on 8 vCPUs (AMD EPYC 9755).", "single points in r²SCAN, then r²SCAN+rVV10, then PBEsol, with the search for lower states, in our DFT code, 6 runs (109 atoms): 310 to 585 s each on 8 vCPUs (AMD EPYC 9755).", "single points in HSE06, then DD-PBE0, with the search for lower states, in our DFT code, 6 runs (109 atoms): 33 to 83 s each on one H100.", "relaxations of the film with the guest taken out, in r²SCAN at the searches' cutoff, in our DFT code, 2 runs (108 atoms): 293 to 504 s each on 4 vCPUs (AMD EPYC 9755).", "bands that could complete a lower chain, in r²SCAN at the searches' cutoff, in our DFT code (109 atoms): 127 s on one H100."]}